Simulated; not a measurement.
{"formula": "CsAg2VO4", "space_group": "I-42m", "property": "spin–orbit splittings at the band edges", "method": {"name": "r²SCAN with spin–orbit coupling", "program": "dft", "known_error": "In our tests on 11 semiconductors with no atom heavier than tellurium, r²SCAN's split-off energies were typically 5% under the measured ones (in Carrier and Wei, arXiv:cond-mat/0403409), while its gaps are usually too narrow, and its spin splittings have had only one test against measurement (Sakano et al., arXiv:1205.3005)."}, "notes": ["The bands, and so the gap, were made self-consistent with spin–orbit coupling, with no atom moved.", "Coordinates of k are in the reciprocal axes of the conventional cell.", "The remaining notes are on the crystal's structure and ground state.", "r²SCAN puts Cu's and Ag's filled d levels too high, so such a compound's gap is typically 0.8 to 1.5 eV too narrow, and can close."], "structure": {"cell": {"a": 5.886, "c": 7.709}, "sites": [["Cs", "2a", 0, 0, 0], ["Ag", "4d", 0, 0.5, 0.25], ["V", "2b", 0, 0, 0.5], ["O", "8i", 0.1671, 0.1671, 0.3677]], "relaxed_in": "r²SCAN", "starting_structure": "a calculated one from the Alexandria database"}, "values": {"r²SCAN_gap_without_the_coupling_eV": 1.97, "r²SCAN_gap_with_the_coupling_eV": 1.96, "valence_top_at": "zone-boundary point k = (0, 0, 1)", "conduction_bottom_at": "Γ", "valence_spin_splitting_meV": 0, "valence_spin_splitting_coefficient_α_eV_Å": "under 0.05", "conduction_spin_splitting_meV": 0, "conduction_spin_splitting_coefficient_α_eV_Å": "under 0.05"}, "ground_state": {"method": "r²SCAN", "program": "dft", "energy_above_hull_meV_per_atom": 36, "magnetic_order": "none"}, "notes_on_the_results": {"notes": ["Without the coupling, neither edge is a threefold level that lies clear of the other bands, so no split-off energy is given.", "Spins at the valence edge: the band's two branches lie within 1 meV of each other. Near the zone-boundary point k = (0, 0, 1) they have no splitting that is linear in k, or one with a coefficient under 0.05 eV Å. The fit gives about 0.044, which is too small to be resolved here.", "Spins at the conduction edge: the band's two branches lie within 1 meV of each other. Near Γ they have no splitting that is linear in k, or one with a coefficient under 0.05 eV Å. The fit gives about 0.025, which is too small to be resolved here."]}, "run_times": {"this_property": ["r²SCAN+SOC single point with band energies (8 atoms, 75 k-points, with a search for the band edges over many further k-points): 20 s on 16 vCPUs (Intel Xeon)."]}}